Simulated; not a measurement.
{"formula": "Nb2Ni3Al", "space_group": "P6_3/mmc", "property": "electric field gradients and quadrupole couplings", "method": {"name": "r²SCAN", "program": "our DFT code", "known_error": "In our tests on 74 crystals, none a known magnet or with a U, 83 quadrupole couplings lay typically 10% from the measured ones, but small ones can be far off, and in four salts with nearly degenerate d orbitals Fe's Mössbauer splittings were mostly 1.6 to 3 times too large."}, "notes": ["The gradients are for atoms at rest. Vzz is the tensor's principal value of largest size. A coupling is the size of eQVzz/h, for the isotope's tabulated quadrupole moment Q (Stone, IAEA, INDC(NDS)-0833, 2021).", "The gradient at Ni is less sure than the known error says. In our repeats of gradients over 0.3 × 10²¹ V/m² that passed our other checks, our DFT code's and VASP's sizes differed by over a quarter at 17 of 48 sites of Ni and 12 of 44 of Ir, against 4% of all others.", "The gradients are those of the magnetic state, whose order, uneven filling of the orbitals or slight distortion can give a site a gradient or an asymmetry that the structure's symmetry forbids. Where it makes a site's atoms differ, the largest is given. An NQR line leaves out the hyperfine field of that order, which would split it.", "The remaining notes are on the crystal's structure and ground state.", "r²SCAN can give a metal moments that are too large, or that the real one lacks, and can choose the wrong order."], "caution": "Some of these results are doubtful; see the notes after them.", "values": {"sites": {"Nb": {"Vzz_1e21_V_per_m2": -0.29, "asymmetry": 0.0, "isotope": "93Nb", "quadrupole_coupling_size_MHz": 2.23, "highest_NQR_line_MHz": 0.372}, "Ni": {"Vzz_1e21_V_per_m2": 1.23, "asymmetry": 0.89, "isotope": "61Ni", "quadrupole_coupling_size_MHz": 4.84, "highest_NQR_line_MHz": 2.72}, "Al": {"Vzz_1e21_V_per_m2": -0.62, "asymmetry": 0.0, "Vzz_axis": "along c", "isotope": "27Al", "quadrupole_coupling_size_MHz": 2.2, "highest_NQR_line_MHz": 0.661}}}, "structure": {"cell": {"a": 4.891, "c": 7.734}, "sites": [["Nb", "4f", "1/3", "2/3", 0.0658], ["Ni", "6h", 0.8289, 0.6578, 0.25], ["Al", "2a", 0, 0, 0]], "relaxed_in": "r²SCAN", "starting_structure": "a calculated one from the Alexandria database"}, "ground_state": {"method": "r²SCAN", "program": "our DFT code", "energy_above_hull_meV_per_atom": 17, "magnetic_order": "ferromagnetic"}, "notes_on_the_results": {"notes": ["By Löwdin's projections, Al's p orbital along the axis of Vzz holds 0.91 electrons, and the two across it 0.90 each on average. These counts move charge from anions to cations, so they compare only between sites with like neighbours, and to about 0.03 electron. In our tests an imbalance of under 0.2 electron followed the gradient poorly.", "At Nb and Ni, a coarser mesh of k-points may change the gradient by up to a quarter, or by 0.04 × 10²¹ V/m² where it is small.", "Where the asymmetry is near 1, Vzz's sign and axis say little."]}, "run_times": {"this_property": ["Our DFT code, r²SCAN single point with electric field gradients, 2 runs (12 atoms, spin-polarised): 23 s (700 k-points) and 40 s (1,521 k-points) on 16 vCPUs (AMD EPYC).", "Our DFT code, r²SCAN single point (12 atoms, 700 k-points, spin-polarised): 26 s on 16 vCPUs (AMD EPYC).", "Together these used 24 vCPU-minutes."]}}